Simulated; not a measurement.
{"formula": "Al4SnSe7", "space_group": "Pc", "property": "point defect", "of": {"defect": "interstitial Se"}, "method": {"name": "HSE06 supercell at one k-point, with the atoms held where r²SCAN+rVV10 left them after a search in PBEsol, and corrected for its size", "program": "VASP 6.6.1, with our DFT code for the band gap and the permittivities, and pydefect 0.10.1 for the correction", "known_error": "This sort of defect wasn't checked systematically, but donors' levels deeper than 0.1 eV were 0.3 eV from measured ones on average, and anion vacancies' 0.5 eV; it binds localised holes less deeply than our study in r²SCAN, by up to 2 eV in the widest gaps."}, "notes": ["Charges from +2 to −2 were calculated, in a supercell of 48 atoms whose images lie 10.1 Å apart. There, at one mean-value k-point, away from Γ, VASP relaxed 16 defect structures with PBEsol, and then, with r²SCAN+rVV10, the best at each charge that the defect held. A relaxation stops, often at its first step in the second functional, once it is predicted to gain under 4 meV more in the first or 8 meV in the second, and that gain is counted. One that runs out of steps may have up to 50 meV left. The size correction (after Kumagai and Oba) uses a static permittivity of 7.3 to 19.4 by axis.", "Each charge's spin was chosen at a k-point that splits degenerate levels, and in PBEsol unless another came close there, so a higher one may be the true one. Only its likeliest places were calculated, so a lower one may have been missed. Only the nearest neighbours are listed, so longer bonds may be left out.", "The remaining notes are on the crystal's structure and ground state.", "The gap in r²SCAN+rVV10 is typically 20 to 30% too narrow, by our tests."], "caution": "Some of these results are doubtful; see the notes after them.", "values": {"host_band_gap_eV": 3.21, "stable_charges": [2, 0, -1, -2], "transition_levels": [{"charges": "+2/0", "above_valence_band_eV": 0.72, "below_conduction_band_eV": 2.49}, {"charges": "0/-1", "above_valence_band_eV": 1.83, "below_conduction_band_eV": 1.38}, {"charges": "-1/-2", "above_valence_band_eV": 2.08, "below_conduction_band_eV": 1.13}]}, "structure": {"cell": {"a": 7.597, "b": 6.685, "c": 13.022, "beta": 106.45}, "sites": [["Al", "2a", 0, 0.0598, 0], ["Al", "2a", 0.2489, 0.4235, 0.5067], ["Al", "2a", 0.3708, 0.2467, 0.2404], ["Al", "2a", 0.5041, 0.0722, 0.0025], ["Sn", "2a", 0.8457, 0.3657, 0.1917], ["Se", "2a", 0.0914, 0.0582, 0.1922], ["Se", "2a", 0.2144, 0.2437, 0.9266], ["Se", "2a", 0.3669, 0.4165, 0.693], ["Se", "2a", 0.4807, 0.2654, 0.4364], ["Se", "2a", 0.6058, 0.053, 0.1946], ["Se", "2a", 0.7304, 0.2618, 0.9534], ["Se", "2a", 0.958, 0.2732, 0.4354]], "relaxed_in": "r²SCAN+rVV10", "starting_structure": "a guess, made by putting other elements into another crystal's structure, and relaxing or resizing it with learned potentials"}, "ground_state": {"method": "r²SCAN+rVV10", "program": "our DFT code", "energy_above_hull_meV_per_atom": 0, "magnetic_order": "none"}, "notes_on_the_results": {"notes": ["VASP then ran HSE06 on six of the defect's structures and on the perfect cell, with the atoms held. Those are the states that were stable in r²SCAN or might become so, and the hybrid hasn't tested any other charge. The valence-band top is the perfect cell's highest level, moved by r²SCAN's step from its k-point to the true top, and the gap of 3.2 eV is HSE06's by our DFT code. These values leave out spin–orbit coupling, which narrows the ground state's gap by 0.07 eV.", "As the Fermi level rises through the gap, the defect's charge goes from +2 to 0, then −1, then −2. (+2/0) lies 0.72 eV above the valence-band top and 2.49 eV below the conduction-band bottom. It takes more than one electron at once (negative U), and there the charge +1 lies 0.20 eV higher. (0/−1) lies 1.83 eV above the valence-band top and 1.38 eV below the conduction-band bottom. (−1/−2) lies 2.08 eV above the valence-band top and 1.13 eV below the conduction-band bottom.", "Counting from the valence-band top, the study from r²SCAN+rVV10's energies, in the same gap, has (+2/0) at 0.66 eV; (0/−1) unsettled at 1.51 eV; (−1/−2) at 2.20 eV. That study's energy at a charge of −1 isn't plain r²SCAN's, whose self-interaction tends to spread a carrier. The trapped hole's energy is taken from its orbital, as calculated in the same structure without that carrier.", "At a charge of −2, it has 2 Al at 2.43 to 2.46 Å and 1 Sn at 2.68 Å, and one Se atom has moved 1.3 Å away from it. At a charge of −1, with one unpaired electron and 81% of the atoms' spin on three Se and one Sn, it has 2 Al at 2.50 Å, 1 Sn at 2.69 Å and 1 Se at 2.89 Å, and one Se atom has moved 1.1 Å away from it. At a charge of 0, it has 2 Al at 2.41 to 2.91 Å, 1 Se at 2.54 Å and 1 Sn at 2.70 Å, and one Se atom has moved 0.9 Å away from it. At a charge of +2, it has 2 Se at 2.38 to 2.43 Å.", "With self-interaction taken out, the study in r²SCAN traps a hole 2.20 eV from the valence-band top, at a charge of −1. Methods can differ by half an eV or more on such a carrier, even on one structure.", "HSE06 often makes so wide a gap too narrow, by a few tenths of an eV or, in the widest, by over 2 eV, so levels may lie further from one edge or both than is given, and one just inside the true gap may be missed."]}, "run_times": {"this_property": ["Our DFT code, r²SCAN single point (24 atoms, 18 k-points): 26 s on 4 vCPUs (AMD EPYC).", "Our DFT code, r²SCAN single point (24 atoms, 72 k-points): 26 s on 16 vCPUs (AMD EPYC).", "Our DFT code, r²SCAN single point with band energies, 5 runs (24 atoms): from 15 s (18 k-points, bands at 8 k-points) to 51 s (18 k-points, bands at 69 k-points) on 16 vCPUs (AMD EPYC), summing to 2.4 min.", "Our DFT code, HSE06 single point with band energies (24 atoms, 18 k-points, bands at 5 k-points): 4.8 min on 32 vCPUs (AMD EPYC).", "Our DFT code, r²SCAN DFPT Γ-point phonons, permittivity and Born charges with their ground state (24 atoms, 18 k-points, further k-points of its own for the field's response): 2.7 min on 16 vCPUs (AMD EPYC).", "Our DFT code, r²SCAN DFPT Γ-point phonons with their ground state (24 atoms, 60 k-points): 3.5 min on 16 vCPUs (AMD EPYC).", "pydefect, finite-size charge corrections, 29 runs: 2 to 5 s each on 4 vCPUs, summing to 69 s.", "Its runs, timed or not, include those on the perfect crystal, and the semilocal search for the defect's structures."]}}